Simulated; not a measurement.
{"formula": "Gd2PuO6", "space_group": "Immm", "property": "effective masses", "method": {"name": "r²SCAN without spin–orbit coupling or phonons, as the bare bands' conductivity masses, averaged over each edge's carriers at 300 K", "program": "The DFT code and BoltzTraP2 26.3.1", "known_error": "We have no test on magnets or on f bands, whose masses depend strongly on the functional."}, "notes": ["A carrier's mass is the harmonic mean over directions.", "The distance to the next band is the least at one k-point, among the states within 0.1 eV of the edge.", "A density-of-states mass is that of one band with both spins which would hold as many carriers.", "The moments are held in their order, which a real crystal may have lost at 300 K. Another order, even of nearly the same energy, can halve or double a heavy mass.", "In reality an actinide's 5f bands are much changed by spin–orbit coupling and by correlation, which are left out, so the figures for any edge that is made of them are only a rough guide.", "Coordinates of k are in the reciprocal axes of the conventional cell.", "The remaining notes are on the crystal's structure and ground state.", "A partly filled 5f shell has several states in r²SCAN, and a calculation can end in one that is up to 0.1 eV per atom above the lowest, with another gap and another ranking of the magnetic orders.", "r²SCAN puts the filled 5f levels of plutonium too high and the empty ones too low, so the real gap may be much wider than r²SCAN's, as it was by 1.5 to 2 eV in our tests of three dioxides.", "r²SCAN can choose the wrong magnetic order, or give one to a crystal that really has none."], "caution": "Some of these results are doubtful; see the notes after them.", "values": {"electron_mass_mₑ": 2.3, "electron_masses_by_direction_mₑ": {"along b": 2.1, "along a": 2.3, "along c": 2.5}, "electron_density_of_states_mass_mₑ": 1.3, "effective_density_of_conduction_states_at_300_K_per_cm3": 3.6e+19, "conduction_bottom_at": "zone-boundary point k = (0, 0, 1)", "distance_to_the_next_conduction_band_of_its_spin_eV": 0.48, "distance_to_the_conduction_bottom_of_the_other_spin_eV": 1.37, "hole_mass_mₑ": 1.8, "hole_masses_by_direction_mₑ": {"along a": 1.2, "along b": 2.1, "along c": 2.4}, "hole_density_of_states_mass_mₑ": 1.8, "effective_density_of_valence_states_at_300_K_per_cm3": 6.1e+19, "valence_top_at": "near k = (0.38, 0, 0)", "distance_to_the_next_valence_band_of_its_spin_eV": 0.36, "distance_to_the_valence_top_of_the_other_spin_eV": 0.68}, "structure": {"cell": {"a": 3.894, "b": 5.381, "c": 11.039}, "sites": [["Gd", "4i", 0, 0, 0.3365], ["Pu", "2a", 0, 0, 0], ["O", "4h", 0, 0.2714, 0.5], ["O", "8l", 0, 0.24, 0.1536]], "relaxed_in": "r²SCAN", "starting_structure": "a calculated one, made by putting other elements into a structure from the Materials Project or the Crystallography Open Database and relaxing it with the learned potential PET-OMat"}, "ground_state": {"method": "r²SCAN", "program": "dft", "energy_above_hull_meV_per_atom": 37, "magnetic_order": "ferromagnetic"}, "notes_on_the_results": {"notes": ["HSE06 puts the conduction bottom at zone-boundary point k = (0.5, 0, 0.5), so the electrons' masses may differ from these.", "The gap of these bands, 0.22 eV, is well under HSE06's, 1.46, so their edges may be other states than the real ones, or have other shapes.", "The remaining notes are on the crystal's structure and ground state.", "Another structure of this formula, one built by analogy with a form of Ce₂ThO₆, in space group P-3m1, lies 18 meV per atom below the crystal.", "The ground state's moments on plutonium are the spins alone, without the orbital moments that spin–orbit coupling brings. The real moments on plutonium, and their order, may be quite different, or they may vanish.", "The gap depends on the magnetic order: on the k-points of the final runs in r²SCAN, an order with opposed spins at +2.0 meV per Gd or Pu atom has a gap about 0.3 eV wider than the given order's."]}, "run_times": {"this_property": ["r²SCAN single point with band energies, 5 runs (9 atoms, 480 k-points, spin-polarised): from 28 s (bands at 93 k-points) to 45 s (bands at 252 k-points) on 16 vCPUs (AMD EPYC), summing to 3.0 min.", "r²SCAN single point with band energies (9 atoms, 480 k-points, bands at 1 k-point, spin-polarised): 53 s on 4 vCPUs (AMD EPYC).", "BoltzTraP2, band interpolation and Boltzmann transport (9 atoms, 5 bands, 595 irreducible k-points): 11 s on 4 vCPUs (Intel Xeon).", "Together these used 53 vCPU-minutes."]}}